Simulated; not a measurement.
{"formula": "K2Fe(AsO4)2", "space_group": "P-3", "property": "magnetic ground state among collinear orders", "method": {"name": "r²SCAN+U (U = 2.5 eV on Fe)", "program": "dft", "known_error": "On oxides and halides with a U in our tests, it told rightly whether a magnet has a net moment or is an antiferromagnet in 158 of 184, missed measured ordered moments by 0.3 μB on average, and gave an order to 10 of 11 that really have none. Its competing phases and elements may have used any of our builds. Put on one zero, their energies agreed within 0.13 meV per atom in nine of ten, but about one magnetic run in fifty ended in another state."}, "notes": ["The moments are spins alone, and a site's is that within a sphere whose radius is about 0.4 of its atom's shortest bond.", "A label such as O1 counts that element's sites, in the structure's order.", "In our tests on oxides, the gap in r²SCAN with a U missed measured ones by 0.5 eV on average, and was about as often too wide as too narrow.", "The nearest spins form triangles, whose three spins can't all be opposed. So a non-collinear order, which this search leaves out, may be lower."], "caution": "Some of these results are doubtful; see the notes after them.", "values": {"magnetic_order": "antiferromagnetic", "kind_of_order_is_decided_in_this_method": true, "net_moment_μB_per_formula_unit": 0.0, "site_moments_μB": {"Fe": [3.51, -3.51], "O1": [0.04, -0.04], "O2": [0.09, -0.09, 0.0]}, "list_of_orders_from_another_structure_or_filling": [{"order": "the ground state's order (spins opposed in none of the Fe–Fe pairs at 4.97 Å, all at 5.02 Å and all at 9.20 Å)", "energy_meV_per_magnetic_atom": -6.5}, {"order": "spins opposed in none of the Fe–Fe pairs at 4.97 Å, all at 5.02 Å and none at 9.20 Å", "energy_meV_per_magnetic_atom": -6.5}, {"order": "spins opposed in all of the Fe–Fe pairs at 4.97 Å, none at 5.02 Å and none at 9.20 Å", "energy_meV_per_magnetic_atom": -3.5}, {"order": "spins opposed in all of the Fe–Fe pairs at 4.97 Å, all at 5.02 Å and none at 9.20 Å", "energy_meV_per_magnetic_atom": -2.7}, {"order": "parallel spins", "energy_meV_per_magnetic_atom": 0}]}, "structure": {"cell": {"a": 5.046, "c": 9.201}, "sites": [["K", "2d", "1/3", "2/3", 0.3562], ["Fe", "1a", 0, 0, 0], ["As", "2d", "1/3", "2/3", 0.8245], ["O", "2d", "1/3", "2/3", 0.6431], ["O", "6g", 0.0294, 0.3264, 0.8767]], "relaxed_in": "r²SCAN+U (U = 2.5 eV on Fe)", "starting_structure": "a calculated one, made by putting other elements into a structure from the Materials Project or the Crystallography Open Database and relaxing it with the learned potential PET-OMat"}, "ground_state": {"method": "r²SCAN+U", "program": "dft", "energy_above_hull_meV_per_atom": 83}, "notes_on_the_results": {"notes": ["By their coarse meshes of k-points, the list's energies can be several meV off.", "The runs in the list of orders had another structure, spin state or filling of the orbitals than the ground state, so their energies don't measure the coupling of its spins.", "Spins are opposed in 2/3 of the Fe–Fe pairs at 5.05 Å. The spins form alternating (101) layers, 3.9 Å apart.", "This is the lowest state found from 14 collinear starts. The list's distances and energies, per Fe, are from rougher runs with fewer k-points, on one structure close to the final one. With the two compared states relaxed and with the full k-points, this state lies 6.5 meV per Fe below parallel spins. The list leaves out further states, from 0.0 up.", "Parallel spins gain 112 meV per Fe on leaving the crystal's symmetry, under which the electrons share a degenerate level's orbitals equally. That comes from filling some of those orbitals rather than others, together with the distortion, and mostly from the filling if the atoms hardly move. The comparison of the orders allows for it.", "A distortion to a lower symmetry strains the crystal by up to 2.5% and shifts atoms by up to 0.09 Å, which is averaged out in the structure that is given. Before that averaging, Fe has 6 O (4 at 1.89 and 2 at 2.05 Å).", "The electrons with a U may settle in several states, and this is the lowest that a search found in this cell."]}}